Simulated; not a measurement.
{"formula": "Cs2CrO4", "space_group": "Pnma", "property": "shifts of the vibrations at Γ with pressure", "method": {"name": "harmonic modes at Γ, from force constants by perturbation theory in r²SCAN, in cells with 2% less and more volume, with the shape and atoms relaxed", "program": "The DFT code, with our own scripts for the modes and their slopes", "known_error": "In our tests on 14 insulators without moments, half of 62 measured slopes, all under 10 cm⁻¹ per GPa, were met within 0.4, and nine in ten within 1.1."}, "notes": ["A Grüneisen parameter is −d ln ν/d ln V, and a slope is that times the frequency over the bulk modulus, both at zero pressure and 0 K.", "Under 50 cm⁻¹ neither a Grüneisen parameter nor a slope counts as a value, since a small error in the forces can change them much.", "In our tests, two codes' Grüneisen parameters differed by up to 0.15 for lines above 170 cm⁻¹, and mostly by up to 0.4 for those from 90 to 150, and none under 90 was compared. For a line near 90 cm⁻¹ that pressure softens fast, they were −5.9 and −4.4.", "Polar modes are taken at their transverse frequencies.", "The remaining notes are on the crystal's structure and ground state.", "In a chromate or an alkali metal's vanadate, the gap in r²SCAN can be too wide, as four were by 15 to 23% in our tests."], "structure": {"cell": {"a": 8.452, "b": 6.295, "c": 11.216}, "sites": [["Cs", "4c", 0.0153, 0.25, 0.1949], ["Cs", "4c", 0.3315, 0.25, 0.9101], ["Cr", "4c", 0.2647, 0.25, 0.5799], ["O", "4c", 0.208, 0.25, 0.4393], ["O", "4c", 0.4583, 0.25, 0.5876], ["O", "8d", 0.1948, 0.0361, 0.6455]], "relaxed_in": "r²SCAN", "starting_structure": "a measured one from the Crystallography Open Database"}, "values": {"highest_mode_slope_cm-1_per_GPa": 7.5, "highest_mode_gruneisen_parameter": 0.2, "least_gruneisen_parameter_of_modes_from_50_cm-1": 0.02, "modes": [{"frequency_cm-1": 31, "symmetry": "Ag", "allowed_in": "Raman", "gruneisen_parameter": null, "slope_cm-1_per_GPa": null, "kinetic_energy_and_motion": "Cs 72%, O 21%"}, {"frequency_cm-1": 39, "symmetry": "B1u", "allowed_in": "infrared", "gruneisen_parameter": null, "slope_cm-1_per_GPa": null, "kinetic_energy_and_motion": "Cs 82%"}, {"frequency_cm-1": 42, "symmetry": "Au", "allowed_in": "neither Raman nor infrared", "gruneisen_parameter": null, "slope_cm-1_per_GPa": null, "kinetic_energy_and_motion": "Cs 68%, O 19%"}, {"frequency_cm-1": 44, "symmetry": "B3g", "allowed_in": "Raman", "gruneisen_parameter": null, "slope_cm-1_per_GPa": null, "kinetic_energy_and_motion": "Cs 83%"}, {"frequency_cm-1": 45, "symmetry": "B1g", "allowed_in": "Raman", "gruneisen_parameter": null, "slope_cm-1_per_GPa": null, "kinetic_energy_and_motion": "Cs 73%, O 16%"}, {"frequency_cm-1": 48, "symmetry": "B2g", "allowed_in": "Raman", "gruneisen_parameter": null, "slope_cm-1_per_GPa": null, "kinetic_energy_and_motion": "Cs 93%"}, {"frequency_cm-1": 51, "symmetry": "Au", "allowed_in": "neither Raman nor infrared", "gruneisen_parameter": 2.9, "slope_cm-1_per_GPa": 5.9, "kinetic_energy_and_motion": "Cs 91%"}, {"frequency_cm-1": 52, "symmetry": "Ag", "allowed_in": "Raman", "gruneisen_parameter": 3.2, "slope_cm-1_per_GPa": 6.6, "kinetic_energy_and_motion": "Cs 99%"}, {"frequency_cm-1": 52, "symmetry": "B1g", "allowed_in": "Raman", "gruneisen_parameter": 2.4, "slope_cm-1_per_GPa": 5.0, "kinetic_energy_and_motion": "Cs 89%"}, {"frequency_cm-1": 52, "symmetry": "B3u", "allowed_in": "infrared", "gruneisen_parameter": 3.2, "slope_cm-1_per_GPa": 6.6, "kinetic_energy_and_motion": "Cs 97%"}, {"frequency_cm-1": 55, "symmetry": "Ag", "allowed_in": "Raman", "gruneisen_parameter": 0.8, "slope_cm-1_per_GPa": 1.6, "kinetic_energy_and_motion": "Cs 75%"}, {"frequency_cm-1": 57, "symmetry": "B2g", "allowed_in": "Raman", "gruneisen_parameter": 2.1, "slope_cm-1_per_GPa": 4.8, "kinetic_energy_and_motion": "Cs 95%"}, {"frequency_cm-1": 57, "symmetry": "B3g", "allowed_in": "Raman", "gruneisen_parameter": 2.6, "slope_cm-1_per_GPa": 5.8, "kinetic_energy_and_motion": "Cs 88%"}, {"frequency_cm-1": 59, "symmetry": "Ag", "allowed_in": "Raman", "gruneisen_parameter": 2.1, "slope_cm-1_per_GPa": 5.0, "kinetic_energy_and_motion": "Cs 92%"}, {"frequency_cm-1": 63, "symmetry": "B1u", "allowed_in": "infrared", "gruneisen_parameter": 2.4, "slope_cm-1_per_GPa": 5.9, "kinetic_energy_and_motion": "Cs 89%"}, {"frequency_cm-1": 64, "symmetry": "B3u", "allowed_in": "infrared", "gruneisen_parameter": 2.6, "slope_cm-1_per_GPa": 6.6, "kinetic_energy_and_motion": "Cs 99%"}, {"frequency_cm-1": 65, "symmetry": "B3u", "allowed_in": "infrared", "gruneisen_parameter": 2.8, "slope_cm-1_per_GPa": 7.2, "kinetic_energy_and_motion": "Cs 89%"}, {"frequency_cm-1": 66, "symmetry": "B2u", "allowed_in": "infrared", "gruneisen_parameter": 3.2, "slope_cm-1_per_GPa": 8.3, "kinetic_energy_and_motion": "Cs 95%"}, {"frequency_cm-1": 69, "symmetry": "B2g", "allowed_in": "Raman", "gruneisen_parameter": 1.0, "slope_cm-1_per_GPa": 2.7, "kinetic_energy_and_motion": "Cs 81%"}, {"frequency_cm-1": 77, "symmetry": "B2u", "allowed_in": "infrared", "gruneisen_parameter": 2.7, "slope_cm-1_per_GPa": 8.3, "kinetic_energy_and_motion": "O 68%, Cs 18%"}, {"frequency_cm-1": 79, "symmetry": "B2g", "allowed_in": "Raman", "gruneisen_parameter": 2.1, "slope_cm-1_per_GPa": 6.5, "kinetic_energy_and_motion": "Cs 86%"}, {"frequency_cm-1": 82, "symmetry": "B1u", "allowed_in": "infrared", "gruneisen_parameter": 2.2, "slope_cm-1_per_GPa": 7.2, "kinetic_energy_and_motion": "Cs 84%"}, {"frequency_cm-1": 83, "symmetry": "B3g", "allowed_in": "Raman", "gruneisen_parameter": 2.4, "slope_cm-1_per_GPa": 7.8, "kinetic_energy_and_motion": "O 75%, Cr 18%"}, {"frequency_cm-1": 83, "symmetry": "Au", "allowed_in": "neither Raman nor infrared", "gruneisen_parameter": 2.4, "slope_cm-1_per_GPa": 7.8, "kinetic_energy_and_motion": "O 53%, Cs 29%, Cr 18%"}, {"frequency_cm-1": 87, "symmetry": "B1g", "allowed_in": "Raman", "gruneisen_parameter": 2.4, "slope_cm-1_per_GPa": 8.4, "kinetic_energy_and_motion": "O 65%, Cs 21%"}, {"frequency_cm-1": 93, "symmetry": "Ag", "allowed_in": "Raman", "gruneisen_parameter": 2.7, "slope_cm-1_per_GPa": 9.9, "kinetic_energy_and_motion": "O 49%, Cr 36%; shifts CrO₄ groups"}, {"frequency_cm-1": 94, "symmetry": "B1u", "allowed_in": "infrared", "gruneisen_parameter": 3.0, "slope_cm-1_per_GPa": 11.1, "kinetic_energy_and_motion": "O 37%, Cs 36%, Cr 27%; shifts CrO₄ groups"}, {"frequency_cm-1": 97, "symmetry": "B2g", "allowed_in": "Raman", "gruneisen_parameter": 2.2, "slope_cm-1_per_GPa": 8.4, "kinetic_energy_and_motion": "O 65%, Cr 25%; shifts CrO₄ groups"}, {"frequency_cm-1": 98, "symmetry": "B1u", "allowed_in": "infrared", "gruneisen_parameter": 2.8, "slope_cm-1_per_GPa": 10.9, "kinetic_energy_and_motion": "O 70%, Cs 18%"}, {"frequency_cm-1": 101, "symmetry": "Au", "allowed_in": "neither Raman nor infrared", "gruneisen_parameter": 2.7, "slope_cm-1_per_GPa": 10.7, "kinetic_energy_and_motion": "O 93%; turns CrO₄ groups"}, {"frequency_cm-1": 102, "symmetry": "Ag", "allowed_in": "Raman", "gruneisen_parameter": 3.0, "slope_cm-1_per_GPa": 12.0, "kinetic_energy_and_motion": "O 47%, Cr 27%, Cs 26%; shifts CrO₄ groups"}, {"frequency_cm-1": 103, "symmetry": "B3u", "allowed_in": "infrared", "gruneisen_parameter": 2.7, "slope_cm-1_per_GPa": 11.1, "kinetic_energy_and_motion": "O 62%, Cs 21%, Cr 17%"}, {"frequency_cm-1": 104, "symmetry": "B3g", "allowed_in": "Raman", "gruneisen_parameter": 2.7, "slope_cm-1_per_GPa": 10.9, "kinetic_energy_and_motion": "O 70%, Cr 16%"}, {"frequency_cm-1": 104, "symmetry": "B2u", "allowed_in": "infrared", "gruneisen_parameter": 2.4, "slope_cm-1_per_GPa": 9.8, "kinetic_energy_and_motion": "O 94%; turns CrO₄ groups"}, {"frequency_cm-1": 107, "symmetry": "B2g", "allowed_in": "Raman", "gruneisen_parameter": 2.3, "slope_cm-1_per_GPa": 9.6, "kinetic_energy_and_motion": "O 48%, Cr 33%, Cs 18%; shifts CrO₄ groups"}, {"frequency_cm-1": 108, "symmetry": "B3u", "allowed_in": "infrared", "gruneisen_parameter": 1.7, "slope_cm-1_per_GPa": 7.2, "kinetic_energy_and_motion": "O 60%, Cr 28%; shifts CrO₄ groups"}, {"frequency_cm-1": 108, "symmetry": "B2u", "allowed_in": "infrared", "gruneisen_parameter": 2.8, "slope_cm-1_per_GPa": 12.0, "kinetic_energy_and_motion": "O 75%; turns CrO₄ groups"}, {"frequency_cm-1": 110, "symmetry": "B1g", "allowed_in": "Raman", "gruneisen_parameter": 2.8, "slope_cm-1_per_GPa": 12.0, "kinetic_energy_and_motion": "O 73%; turns CrO₄ groups"}, {"frequency_cm-1": 112, "symmetry": "B3g", "allowed_in": "Raman", "gruneisen_parameter": 2.5, "slope_cm-1_per_GPa": 11.0, "kinetic_energy_and_motion": "O 91%; turns CrO₄ groups"}, {"frequency_cm-1": 113, "symmetry": "Au", "allowed_in": "neither Raman nor infrared", "gruneisen_parameter": 2.5, "slope_cm-1_per_GPa": 11.1, "kinetic_energy_and_motion": "O 85%; turns CrO₄ groups"}, {"frequency_cm-1": 115, "symmetry": "B1g", "allowed_in": "Raman", "gruneisen_parameter": 2.1, "slope_cm-1_per_GPa": 9.5, "kinetic_energy_and_motion": "O 97%; turns CrO₄ groups"}, {"frequency_cm-1": 117, "symmetry": "Ag", "allowed_in": "Raman", "gruneisen_parameter": 2.1, "slope_cm-1_per_GPa": 9.6, "kinetic_energy_and_motion": "O 73%, Cs 20%; turns CrO₄ groups"}, {"frequency_cm-1": 118, "symmetry": "B1u", "allowed_in": "infrared", "gruneisen_parameter": 1.8, "slope_cm-1_per_GPa": 8.4, "kinetic_energy_and_motion": "O 63%, Cs 21%, Cr 16%"}, {"frequency_cm-1": 123, "symmetry": "B2g", "allowed_in": "Raman", "gruneisen_parameter": 1.9, "slope_cm-1_per_GPa": 9.3, "kinetic_energy_and_motion": "O 65%, Cr 19%, Cs 16%"}, {"frequency_cm-1": 124, "symmetry": "B3u", "allowed_in": "infrared", "gruneisen_parameter": 1.7, "slope_cm-1_per_GPa": 8.2, "kinetic_energy_and_motion": "O 62%, Cr 25%"}, {"frequency_cm-1": 352, "symmetry": "Ag", "allowed_in": "Raman", "gruneisen_parameter": 0.17, "slope_cm-1_per_GPa": 2.3, "kinetic_energy_and_motion": "O 100%; bends CrO₄ groups"}, {"frequency_cm-1": 352, "symmetry": "Au", "allowed_in": "neither Raman nor infrared", "gruneisen_parameter": 0.19, "slope_cm-1_per_GPa": 2.6, "kinetic_energy_and_motion": "O 100%; bends CrO₄ groups"}, {"frequency_cm-1": 353, "symmetry": "B2u", "allowed_in": "infrared", "gruneisen_parameter": 0.18, "slope_cm-1_per_GPa": 2.5, "kinetic_energy_and_motion": "O 100%; bends CrO₄ groups"}, {"frequency_cm-1": 354, "symmetry": "B3u", "allowed_in": "infrared", "gruneisen_parameter": 0.15, "slope_cm-1_per_GPa": 2.1, "kinetic_energy_and_motion": "O 100%; bends CrO₄ groups"}, {"frequency_cm-1": 355, "symmetry": "B1g", "allowed_in": "Raman", "gruneisen_parameter": 0.2, "slope_cm-1_per_GPa": 2.8, "kinetic_energy_and_motion": "O 100%; bends CrO₄ groups"}, {"frequency_cm-1": 356, "symmetry": "B3g", "allowed_in": "Raman", "gruneisen_parameter": 0.19, "slope_cm-1_per_GPa": 2.6, "kinetic_energy_and_motion": "O 100%; bends CrO₄ groups"}, {"frequency_cm-1": 356, "symmetry": "B2g", "allowed_in": "Raman", "gruneisen_parameter": 0.17, "slope_cm-1_per_GPa": 2.4, "kinetic_energy_and_motion": "O 100%; bends CrO₄ groups"}, {"frequency_cm-1": 361, "symmetry": "B1u", "allowed_in": "infrared", "gruneisen_parameter": 0.2, "slope_cm-1_per_GPa": 2.9, "kinetic_energy_and_motion": "O 100%; bends CrO₄ groups"}, {"frequency_cm-1": 393, "symmetry": "B1u", "allowed_in": "infrared", "gruneisen_parameter": 0.02, "slope_cm-1_per_GPa": 0.2, "kinetic_energy_and_motion": "O 77%, Cr 23%; bends CrO₄ groups"}, {"frequency_cm-1": 394, "symmetry": "Ag", "allowed_in": "Raman", "gruneisen_parameter": 0.03, "slope_cm-1_per_GPa": 0.5, "kinetic_energy_and_motion": "O 78%, Cr 22%; bends CrO₄ groups"}, {"frequency_cm-1": 395, "symmetry": "B2g", "allowed_in": "Raman", "gruneisen_parameter": 0.06, "slope_cm-1_per_GPa": 1.0, "kinetic_energy_and_motion": "O 79%, Cr 21%; bends CrO₄ groups"}, {"frequency_cm-1": 395, "symmetry": "B3u", "allowed_in": "infrared", "gruneisen_parameter": 0.07, "slope_cm-1_per_GPa": 1.1, "kinetic_energy_and_motion": "O 78%, Cr 22%; bends CrO₄ groups"}, {"frequency_cm-1": 396, "symmetry": "Au", "allowed_in": "neither Raman nor infrared", "gruneisen_parameter": 0.08, "slope_cm-1_per_GPa": 1.2, "kinetic_energy_and_motion": "O 77%, Cr 23%; bends CrO₄ groups"}, {"frequency_cm-1": 396, "symmetry": "B2u", "allowed_in": "infrared", "gruneisen_parameter": 0.08, "slope_cm-1_per_GPa": 1.2, "kinetic_energy_and_motion": "O 77%, Cr 23%; bends CrO₄ groups"}, {"frequency_cm-1": 399, "symmetry": "B1g", "allowed_in": "Raman", "gruneisen_parameter": 0.08, "slope_cm-1_per_GPa": 1.3, "kinetic_energy_and_motion": "O 78%, Cr 22%; bends CrO₄ groups"}, {"frequency_cm-1": 401, "symmetry": "B3g", "allowed_in": "Raman", "gruneisen_parameter": 0.08, "slope_cm-1_per_GPa": 1.2, "kinetic_energy_and_motion": "O 78%, Cr 22%; bends CrO₄ groups"}, {"frequency_cm-1": 403, "symmetry": "B3u", "allowed_in": "infrared", "gruneisen_parameter": 0.1, "slope_cm-1_per_GPa": 1.6, "kinetic_energy_and_motion": "O 79%, Cr 21%; bends CrO₄ groups"}, {"frequency_cm-1": 404, "symmetry": "Ag", "allowed_in": "Raman", "gruneisen_parameter": 0.13, "slope_cm-1_per_GPa": 2.0, "kinetic_energy_and_motion": "O 80%, Cr 20%; bends CrO₄ groups"}, {"frequency_cm-1": 405, "symmetry": "B1u", "allowed_in": "infrared", "gruneisen_parameter": 0.12, "slope_cm-1_per_GPa": 1.9, "kinetic_energy_and_motion": "O 79%, Cr 21%; bends CrO₄ groups"}, {"frequency_cm-1": 407, "symmetry": "B2g", "allowed_in": "Raman", "gruneisen_parameter": 0.15, "slope_cm-1_per_GPa": 2.4, "kinetic_energy_and_motion": "O 81%, Cr 19%; bends CrO₄ groups"}, {"frequency_cm-1": 899, "symmetry": "Ag", "allowed_in": "Raman", "gruneisen_parameter": 0.18, "slope_cm-1_per_GPa": 6.2, "kinetic_energy_and_motion": "O 87%; stretches Cr–O"}, {"frequency_cm-1": 900, "symmetry": "B1u", "allowed_in": "infrared", "gruneisen_parameter": 0.18, "slope_cm-1_per_GPa": 6.3, "kinetic_energy_and_motion": "O 94%; stretches Cr–O"}, {"frequency_cm-1": 901, "symmetry": "B3u", "allowed_in": "infrared", "gruneisen_parameter": 0.17, "slope_cm-1_per_GPa": 6.1, "kinetic_energy_and_motion": "O 99%; stretches Cr–O symmetrically"}, {"frequency_cm-1": 901, "symmetry": "B2g", "allowed_in": "Raman", "gruneisen_parameter": 0.16, "slope_cm-1_per_GPa": 5.8, "kinetic_energy_and_motion": "O 97%; stretches Cr–O symmetrically"}, {"frequency_cm-1": 906, "symmetry": "Ag", "allowed_in": "Raman", "gruneisen_parameter": 0.17, "slope_cm-1_per_GPa": 5.9, "kinetic_energy_and_motion": "O 78%, Cr 22%; stretches Cr–O"}, {"frequency_cm-1": 910, "symmetry": "B2u", "allowed_in": "infrared", "gruneisen_parameter": 0.17, "slope_cm-1_per_GPa": 6.0, "kinetic_energy_and_motion": "O 65%, Cr 35%; stretches Cr–O antisymmetrically"}, {"frequency_cm-1": 910, "symmetry": "B1g", "allowed_in": "Raman", "gruneisen_parameter": 0.17, "slope_cm-1_per_GPa": 6.0, "kinetic_energy_and_motion": "O 65%, Cr 35%; stretches Cr–O antisymmetrically"}, {"frequency_cm-1": 911, "symmetry": "B1u", "allowed_in": "infrared", "gruneisen_parameter": 0.18, "slope_cm-1_per_GPa": 6.5, "kinetic_energy_and_motion": "O 71%, Cr 29%; stretches Cr–O antisymmetrically"}, {"frequency_cm-1": 912, "symmetry": "Au", "allowed_in": "neither Raman nor infrared", "gruneisen_parameter": 0.18, "slope_cm-1_per_GPa": 6.3, "kinetic_energy_and_motion": "O 65%, Cr 35%; stretches Cr–O antisymmetrically"}, {"frequency_cm-1": 912, "symmetry": "B3g", "allowed_in": "Raman", "gruneisen_parameter": 0.18, "slope_cm-1_per_GPa": 6.4, "kinetic_energy_and_motion": "O 65%, Cr 35%; stretches Cr–O antisymmetrically"}, {"frequency_cm-1": 913, "symmetry": "B2g", "allowed_in": "Raman", "gruneisen_parameter": 0.17, "slope_cm-1_per_GPa": 6.0, "kinetic_energy_and_motion": "O 68%, Cr 32%; stretches Cr–O antisymmetrically"}, {"frequency_cm-1": 915, "symmetry": "B3u", "allowed_in": "infrared", "gruneisen_parameter": 0.09, "slope_cm-1_per_GPa": 3.3, "kinetic_energy_and_motion": "O 67%, Cr 33%; stretches Cr–O antisymmetrically"}, {"frequency_cm-1": 925, "symmetry": "B1u", "allowed_in": "infrared", "gruneisen_parameter": 0.09, "slope_cm-1_per_GPa": 3.4, "kinetic_energy_and_motion": "O 67%, Cr 33%; stretches Cr–O antisymmetrically"}, {"frequency_cm-1": 927, "symmetry": "Ag", "allowed_in": "Raman", "gruneisen_parameter": 0.1, "slope_cm-1_per_GPa": 3.7, "kinetic_energy_and_motion": "O 65%, Cr 35%; stretches Cr–O antisymmetrically"}, {"frequency_cm-1": 941, "symmetry": "B2g", "allowed_in": "Raman", "gruneisen_parameter": 0.12, "slope_cm-1_per_GPa": 4.3, "kinetic_energy_and_motion": "O 66%, Cr 34%; stretches Cr–O antisymmetrically"}, {"frequency_cm-1": 952, "symmetry": "B3u", "allowed_in": "infrared", "gruneisen_parameter": 0.2, "slope_cm-1_per_GPa": 7.5, "kinetic_energy_and_motion": "O 68%, Cr 32%; stretches Cr–O antisymmetrically"}], "bulk_modulus_GPa": 25, "percent_change_of_axes_for_1_percent_of_volume": {"a": 0.3, "b": 0.33, "c": 0.37}}, "ground_state": {"method": "r²SCAN", "program": "dft", "energy_above_hull_meV_per_atom": 0, "magnetic_order": "none"}, "notes_on_the_results": {"notes": ["A separate calculation of its harmonic spectrum, by frozen waves, found no imaginary mode at its own wavevectors."]}, "run_times": {"this_property": ["r²SCAN relaxation in a fixed cell, 8 runs (28 atoms, 72 k-points): from 23 s (2 steps) to 48 s (4 steps) on 16 vCPUs (Intel Xeon), summing to 4.4 min.", "r²SCAN DFPT Γ-point phonons with their ground state, 3 runs (28 atoms, 16 k-points): 58 to 89 s each on 16 vCPUs (Intel Xeon), summing to 3.5 min.", "Together these used 2.1 vCPU-hours."]}}